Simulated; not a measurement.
{"formula": "Pd3S", "space_group": "Cmcm", "property": "vacancy", "of": {"defect": "S vacancy", "charge": 0}, "method": {"name": "r²SCAN supercell, relaxed in a fixed cell", "program": "dft", "known_error": "In 25 pure metals the vacancy's energy was 0.3 eV from the measured one on average and up to 1.1 eV off; no alloy or metallic compound was checked, and of magnetic compounds only two oxides, whose O vacancies were 0.3 and 0.9 eV too high."}, "notes": ["It is in a supercell of 64 atoms that repeats every 10.7 Å.", "In the compound the chemical potential of S is at most its element's, and wherever it is lower, the vacancy costs less by as much."], "caution": "Some of these results are doubtful; see the notes after them.", "values": {"formation_energy_with_its_atom_put_in_its_element_eV": 3.12, "the_same_with_no_atom_moved_eV": 3.41, "element_as": "orthorhombic S₈ (space group Fddd)", "change_of_net_moment_muB": 0.0}, "structure": {"cell": {"a": 7.357, "b": 5.353, "c": 6.41}, "sites": [["Pd", "4a", 0, 0, 0], ["Pd", "8g", 0.1942, 0.3451, 0.25], ["S", "4c", 0, 0.6918, 0.25]], "relaxed_in": "r²SCAN", "starting_structure": "a calculated one from the Materials Project"}, "ground_state": {"method": "r²SCAN", "program": "dft", "energy_above_hull_meV_per_atom": 0, "magnetic_order": "none"}, "notes_on_the_results": {"notes": ["Relaxing moves the nearest atoms: 6 Pd by 0.07 Å inwards on average.", "A learned potential (PET-OMat) gave DFT its first guess. It finds the crystal itself ready to distort, which may be its own error, so it didn't look for other minima, and one may be lower."]}, "run_times": {"this_property": ["The learned potential PET-OMat, relaxations of a supercell with a vacancy (63 atoms, 1 defect position): 28 s on 16 vCPUs (AMD EPYC).", "r²SCAN relaxation in a fixed cell, 2 runs (3×3×3 k-mesh): 60 s (63 atoms, 4 steps) and 68 s (64 atoms, 5 steps) on 16 vCPUs (AMD EPYC).", "r²SCAN single point, 5 runs: from 7 s (8 atoms, 1,152 k-points) to 2.0 min (63 atoms, 144 k-points) on 16 vCPUs (AMD EPYC), summing to 6.2 min.", "r²SCAN single point (8 atoms, 216 k-points): 6 s on 4 vCPUs (AMD EPYC).", "Together these used 2.4 vCPU-hours.", "Its runs, timed or not, include those on the perfect crystal, but not any shared ones behind its element's energy."]}}